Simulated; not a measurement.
{"material": "monolayer WSi₂N₄ on Ir(111)", "family": "contacts to monolayer semiconductors", "design": {"channel": "WSi2N4", "contact": "Ir", "face": null}, "system": "monolayer WSi₂N₄ on Ir(111)", "channel": "WSi₂N₄", "contact": "Ir", "contact_structure": "fcc", "contact_face": "(111)", "method": "One unstrained sheet on a slab of the contact, relaxed in r²SCAN+rVV10 by our DFT code, with 0.1 eV of Gaussian smearing, from a structure that the learned potential PET-MAD had chosen and relaxed. The free sheet's HSE06 band edges, with spin–orbit shifts from r²SCAN in VASP, are placed by the electrostatic potential at the sheet's innermost atoms. The values are the cells' weighted mean.", "check_against_measurements": {"summary": "Against published spectra of 18 monolayers on clean conductors (such as those of Bruix et al.), hole barriers were 0.20 eV off (root mean square, and 0.64 at worst), and the change from one channel to another 0.13 eV off, while three monolayer transistors' electron barriers (Xing et al. and Liu et al.) were 0.16 to 0.63 eV under the calculated ones. The change from one contact to another is much less sure: in those spectra it was 0.23 eV off, no better than predicting no change (0.20), and in devices, mostly of thicker flakes that were calculated as one sheet, it was 0.34 eV off against 0.42, a gain that rests on one laboratory's series, with only 5 of 14 large calculated changes measured at half their size or more. One more measured contact gave no result, as its relaxation didn't settle. A later comparison, with one spectrum each of MoSSe, WSSe, PtTe₂, phosphorene, arsenene and PbI₂ (such as that of Sakano et al.), was worse: their hole barriers were 0.38 eV off (0.73 for phosphorene), and a change of channel 0.41 eV, against 0.73 for predicting none. Beyond those, only the dichalcogenides of Mo and W, PtSe₂, InSe and GaSe were compared. The other properties, the metallic compounds and most of the other contacts weren't.", "properties": {"electron barrier": {"bar": "missed, with an error of 0.23 eV in a change of contact in spectra, against 0.20 for predicting no change, though it met the bar in devices and, over all the spectra, for a change of channel", "least_change_taken_as_resolved": "0.45 eV"}, "hole barrier": {"bar": "missed, with an error of 0.23 eV in a change of contact in spectra, against 0.20 for predicting no change, though it met the bar in devices and, over all the spectra, for a change of channel", "least_change_taken_as_resolved": "0.45 eV"}}, "failed": {"a barrier's change between two contacts, against spectra": "an error in a change of 0.23 eV, against a bar of 0.40 and 0.20 for predicting no change, though it beat that against devices"}}, "limits": "This is an ideal, clean and static contact to an undoped sheet, unlike a metal that is evaporated straight onto one. The free sheet's edges are moved rigidly, which leaves out the contact's screening of the gap and the mixing of their states. Barriers read from transistors can be far lower. Only pure Fe, Co and Ni have spin, and no charge density wave is looked for, though a contact's free top layer can relax into one. The sheet can shift one thin slab's work function by up to about 0.3 eV.", "definitions": "The electron barrier is the sheet's conduction edge less the Fermi level, and the hole barrier the Fermi level less its valence edge. The spacing is between the two facing planes of atoms. The work of separation parts the two without letting either relax.", "free_sheet": {"structure": "MoSi₂N₄ type (α₁)", "lattice_A": [2.892, 2.892], "ionisation_energy_eV": 5.548, "electron_affinity_eV": 2.854}, "values": {"electron_barrier_eV": 1.805, "hole_barrier_eV": 0.889, "work_function_of_slab_underside_eV": 5.589, "vacuum_level_change_on_adding_sheet_eV": -0.926, "rigid_work_of_separation_J_per_m2": 0.501, "spacing_between_outer_planes_A": 3.27}, "cells": [{"contact_thickness": "4 planes", "contact_strains": [0.025, 0.025], "area_A2": 86.91, "weight": 0.5, "values": {"electron_barrier_eV": 1.817, "hole_barrier_eV": 0.877, "work_function_of_slab_underside_eV": 5.579, "vacuum_level_change_on_adding_sheet_eV": -0.902, "rigid_work_of_separation_J_per_m2": 0.502, "spacing_between_outer_planes_A": 3.262}, "largest_force_eV_per_A": 0.006, "structure_from_learned_potential": {"cell_A": [[0.0, 10.018, 0.0], [-8.676, -5.009, 0.0], [0.0, 0.0, 30.685]], "symbols": ["W", "N", "Si", "N", "N", "Si", "N", "W", "N", "Si", "N", "N", "Si", "N", "W", "N", "Si", "N", "N", "Si", "N", "W", "N", "Si", "N", "N", "Si", "N", "W", "N", "Si", "N", "N", "Si", "N", "W", "N", "Si", "N", "N", "Si", "N", "W", "N", "Si", "N", "N", "Si", "N", "W", "N", "Si", "N", "N", "Si", "N", "W", "N", "Si", "N", "N", "Si", "N", "W", "N", "Si", "N", "N", "Si", "N", "W", "N", "Si", "N", "N", "Si", "N", "W", "N", "Si", "N", "N", "Si", "N", "Ir", "Ir", "Ir", "Ir", "Ir", "Ir", "Ir", "Ir", "Ir", "Ir", "Ir", "Ir", "Ir", "Ir", "Ir", "Ir", "Ir", "Ir", "Ir", "Ir", "Ir", "Ir", "Ir", "Ir", "Ir", "Ir", "Ir", "Ir", "Ir", "Ir", "Ir", "Ir", "Ir", "Ir", "Ir", "Ir", "Ir", "Ir", "Ir", "Ir", "Ir", "Ir", "Ir", "Ir", "Ir", "Ir", "Ir", "Ir", "Ir", "Ir", "Ir", "Ir"], "positions_A": [[-8.758, 3.916, 20.182], [-8.759, 5.586, 21.451], [-8.759, 5.583, 23.177], [-7.313, 4.749, 23.685], [-8.758, 5.588, 18.913], [-8.758, 5.585, 17.187], [-7.312, 4.75, 16.7], [-5.866, 3.916, 20.183], [-5.867, 5.586, 21.452], [-5.867, 5.583, 23.178], [-4.42, 4.749, 23.685], [-5.866, 5.586, 18.914], [-5.866, 5.584, 17.187], [-4.419, 4.75, 16.701], [-7.312, 6.422, 20.181], [-7.313, 8.091, 21.449], [-7.313, 8.088, 23.176], [-5.867, 7.254, 23.685], [-7.313, 8.091, 18.906], [-7.314, 8.088, 17.178], [-5.868, 7.251, 16.692], [-8.758, 8.925, 20.179], [-8.758, 10.594, 21.449], [-8.759, 10.592, 23.175], [-7.312, 9.758, 23.684], [-8.756, 10.593, 18.905], [-8.755, 10.594, 17.176], [-7.311, 9.756, 16.672], [-4.42, 6.42, 20.182], [-4.421, 8.09, 21.451], [-4.421, 8.088, 23.177], [-2.975, 7.254, 23.685], [-4.421, 8.088, 18.912], [-4.421, 8.087, 17.185], [-2.972, 7.255, 16.7], [-5.867, 8.924, 20.18], [-5.868, 10.593, 21.449], [-5.867, 10.592, 23.176], [-4.421, 9.758, 23.685], [-5.868, 10.592, 18.907], [-5.864, 10.59, 17.178], [-4.418, 9.754, 16.694], [-7.312, 11.428, 20.179], [-7.313, 13.098, 21.451], [-7.313, 13.096, 23.177], [-5.866, 12.262, 23.685], [-7.311, 13.098, 18.912], [-7.309, 13.097, 17.186], [-5.863, 12.26, 16.692], [-1.527, 6.419, 20.18], [-1.529, 8.089, 21.451], [-1.529, 8.088, 23.177], [-0.083, 7.253, 23.684], [-1.526, 8.089, 18.913], [-1.526, 8.089, 17.187], [-0.078, 7.257, 16.69], [-2.974, 8.924, 20.182], [-2.976, 10.594, 21.451], [-2.975, 10.592, 23.177], [-1.529, 9.758, 23.685], [-2.976, 10.593, 18.914], [-2.974, 10.593, 17.189], [-1.528, 9.759, 16.704], [-4.422, 11.428, 20.181], [-4.421, 13.098, 21.452], [-4.421, 13.097, 23.178], [-2.974, 12.262, 23.685], [-4.422, 13.098, 18.914], [-4.42, 13.097, 17.186], [-2.975, 12.263, 16.7], [-1.529, 11.43, 20.182], [-1.529, 13.099, 21.45], [-1.529, 13.097, 23.176], [-0.082, 12.263, 23.684], [-1.529, 13.1, 18.91], [-1.529, 13.099, 17.183], [-0.087, 12.263, 16.69], [-2.974, 13.933, 20.182], [-2.974, 15.603, 21.451], [-2.975, 15.601, 23.177], [-1.528, 14.767, 23.684], [-2.973, 15.602, 18.913], [-2.973, 15.603, 17.186], [-1.528, 14.771, 16.687], [-0.005, 0.004, 13.45], [-0.665, 2.693, 13.46], [-2.667, 0.772, 13.45], [-4.668, -1.147, 13.454], [-6.672, -3.077, 13.453], [-1.337, 5.396, 13.457], [-3.336, 3.466, 13.452], [-5.338, 1.545, 13.453], [-7.34, -0.379, 13.473], [-2.004, 8.1, 13.451], [-4.001, 6.17, 13.452], [-6.01, 4.244, 13.451], [-8.015, 2.317, 13.456], [-7.563, 3.853, 11.302], [-8.231, -3.468, 11.302], [-1.557, -0.385, 11.302], [-3.559, 7.706, 11.302], [-5.561, 5.779, 11.302], [-0.222, 4.238, 11.302], [-2.224, 2.312, 11.302], [-4.227, 0.385, 11.302], [-6.229, -1.541, 11.302], [-0.89, 6.935, 11.302], [-2.892, 5.009, 11.302], [-4.894, 3.082, 11.302], [-6.896, 1.156, 11.302], [-6.451, 2.697, 9.146], [-7.118, 5.394, 9.146], [-0.445, 8.476, 9.146], [-2.447, 6.55, 9.146], [-4.449, 4.624, 9.146], [-7.786, -1.926, 9.146], [-1.112, 1.156, 9.146], [-3.114, -0.771, 9.146], [-5.116, -2.697, 9.146], [-8.453, 0.771, 9.146], [-1.78, 3.853, 9.146], [-3.782, 1.926, 9.146], [-5.784, 0.0, 9.146], [-5.339, 1.541, 7.0], [-6.006, 4.238, 7.0], [-8.008, 2.312, 7.0], [-1.335, 5.394, 7.0], [-3.337, 3.468, 7.0], [-6.674, -3.082, 7.0], [-8.676, -5.009, 7.0], [-2.002, 8.091, 7.0], [-4.004, 6.165, 7.0], [-7.341, -0.385, 7.0], [-0.667, 2.697, 7.0], [-2.669, 0.771, 7.0], [-4.672, -1.156, 7.0]]}, "structure_after_dft": {"cell_A": [[0.0, 10.018, 0.0], [-8.676, -5.009, 0.0], [0.0, 0.0, 30.685]], "symbols": ["W", "N", "Si", "N", "N", "Si", "N", "W", "N", "Si", "N", "N", "Si", "N", "W", "N", "Si", "N", "N", "Si", "N", "W", "N", "Si", "N", "N", "Si", "N", "W", "N", "Si", "N", "N", "Si", "N", "W", "N", "Si", "N", "N", "Si", "N", "W", "N", "Si", "N", "N", "Si", "N", "W", "N", "Si", "N", "N", "Si", "N", "W", "N", "Si", "N", "N", "Si", "N", "W", "N", "Si", "N", "N", "Si", "N", "W", "N", "Si", "N", "N", "Si", "N", "W", "N", "Si", "N", "N", "Si", "N", "Ir", "Ir", "Ir", "Ir", "Ir", "Ir", "Ir", "Ir", "Ir", "Ir", "Ir", "Ir", "Ir", "Ir", "Ir", "Ir", "Ir", "Ir", "Ir", "Ir", "Ir", "Ir", "Ir", "Ir", "Ir", "Ir", "Ir", "Ir", "Ir", "Ir", "Ir", "Ir", "Ir", "Ir", "Ir", "Ir", "Ir", "Ir", "Ir", "Ir", "Ir", "Ir", "Ir", "Ir", "Ir", "Ir", "Ir", "Ir", "Ir", "Ir", "Ir", "Ir"], "positions_A": [[-8.768, 3.905, 20.175], [-8.769, 5.575, 21.426], [-8.768, 5.574, 23.16], [-7.322, 4.74, 23.654], [-8.768, 5.576, 18.925], [-8.77, 5.576, 17.191], [-7.323, 4.74, 16.71], [-5.876, 3.905, 20.176], [-5.877, 5.575, 21.427], [-5.876, 5.575, 23.161], [-4.43, 4.74, 23.654], [-5.877, 5.575, 18.927], [-5.877, 5.574, 17.193], [-4.431, 4.74, 16.713], [-7.323, 6.41, 20.175], [-7.323, 8.079, 21.425], [-7.322, 8.079, 23.16], [-5.876, 7.244, 23.654], [-7.324, 8.08, 18.922], [-7.325, 8.078, 17.187], [-5.88, 7.242, 16.704], [-8.768, 8.914, 20.174], [-8.768, 10.583, 21.425], [-8.768, 10.583, 23.16], [-7.322, 9.748, 23.654], [-8.767, 10.583, 18.921], [-8.767, 10.585, 17.186], [-7.322, 9.747, 16.692], [-4.43, 6.409, 20.176], [-4.431, 8.079, 21.426], [-4.43, 8.079, 23.16], [-2.985, 7.244, 23.654], [-4.432, 8.077, 18.925], [-4.431, 8.076, 17.19], [-2.983, 7.244, 16.71], [-5.877, 8.913, 20.174], [-5.877, 10.583, 21.426], [-5.876, 10.583, 23.16], [-4.43, 9.749, 23.654], [-5.878, 10.582, 18.922], [-5.876, 10.581, 17.187], [-4.431, 9.744, 16.705], [-7.322, 11.418, 20.174], [-7.322, 13.087, 21.426], [-7.322, 13.088, 23.16], [-5.876, 12.253, 23.654], [-7.321, 13.087, 18.925], [-7.32, 13.088, 17.19], [-5.874, 12.25, 16.705], [-1.538, 6.409, 20.175], [-1.538, 8.079, 21.426], [-1.539, 8.079, 23.16], [-0.093, 7.244, 23.654], [-1.537, 8.078, 18.925], [-1.537, 8.079, 17.19], [-0.088, 7.246, 16.702], [-2.984, 8.913, 20.175], [-2.985, 10.583, 21.426], [-2.985, 10.583, 23.16], [-1.539, 9.748, 23.654], [-2.986, 10.583, 18.925], [-2.986, 10.582, 17.191], [-1.539, 9.749, 16.711], [-4.431, 11.417, 20.175], [-4.431, 13.087, 21.427], [-4.43, 13.088, 23.161], [-2.984, 12.253, 23.654], [-4.431, 13.087, 18.927], [-4.43, 13.088, 17.193], [-2.986, 12.253, 16.71], [-1.539, 11.419, 20.175], [-1.538, 13.088, 21.426], [-1.538, 13.088, 23.16], [-0.093, 12.253, 23.654], [-1.539, 13.09, 18.924], [-1.541, 13.09, 17.189], [-0.097, 12.255, 16.701], [-2.985, 13.923, 20.176], [-2.984, 15.592, 21.427], [-2.984, 15.592, 23.16], [-1.538, 14.757, 23.654], [-2.984, 15.592, 18.926], [-2.985, 15.593, 17.192], [-1.538, 14.762, 16.701], [-0.0, -0.002, 13.438], [-0.664, 2.691, 13.447], [-2.667, 0.77, 13.437], [-4.668, -1.15, 13.444], [-6.668, -3.082, 13.445], [-1.338, 5.389, 13.448], [-3.337, 3.464, 13.439], [-5.34, 1.546, 13.444], [-7.34, -0.384, 13.456], [-2.005, 8.092, 13.438], [-4.003, 6.165, 13.439], [-6.008, 4.24, 13.439], [-8.016, 2.313, 13.446], [-7.563, 3.853, 11.3], [-8.231, -3.468, 11.3], [-1.557, -0.385, 11.3], [-3.559, 7.706, 11.3], [-5.561, 5.779, 11.3], [-0.222, 4.238, 11.3], [-2.224, 2.312, 11.3], [-4.227, 0.385, 11.3], [-6.229, -1.541, 11.3], [-0.89, 6.935, 11.3], [-2.892, 5.009, 11.3], [-4.894, 3.082, 11.3], [-6.896, 1.156, 11.3], [-6.451, 2.697, 9.146], [-7.118, 5.394, 9.146], [-0.445, 8.476, 9.146], [-2.447, 6.55, 9.146], [-4.449, 4.624, 9.146], [-7.786, -1.926, 9.146], [-1.112, 1.156, 9.146], [-3.114, -0.771, 9.146], [-5.116, -2.697, 9.146], [-8.453, 0.771, 9.146], [-1.78, 3.853, 9.146], [-3.782, 1.926, 9.146], [-5.784, 0.0, 9.146], [-5.339, 1.541, 7.005], [-6.006, 4.238, 7.005], [-8.008, 2.312, 7.005], [-1.335, 5.394, 7.005], [-3.337, 3.468, 7.005], [-6.674, -3.082, 7.005], [-8.676, -5.009, 7.005], [-2.002, 8.091, 7.005], [-4.004, 6.165, 7.005], [-7.341, -0.385, 7.005], [-0.667, 2.697, 7.005], [-2.669, 0.771, 7.005], [-4.672, -1.156, 7.005]]}}, {"contact_thickness": "5 planes", "contact_strains": [0.025, 0.025], "area_A2": 86.91, "weight": 0.5, "values": {"electron_barrier_eV": 1.794, "hole_barrier_eV": 0.9, "work_function_of_slab_underside_eV": 5.598, "vacuum_level_change_on_adding_sheet_eV": -0.95, "rigid_work_of_separation_J_per_m2": 0.5, "spacing_between_outer_planes_A": 3.279}, "largest_force_eV_per_A": 0.028, "structure_from_learned_potential": {"cell_A": [[0.0, 10.018, 0.0], [-8.676, -5.009, 0.0], [0.0, 0.0, 32.921]], "symbols": ["W", "N", "Si", "N", "N", "Si", "N", "W", "N", "Si", "N", "N", "Si", "N", "W", "N", "Si", "N", "N", "Si", "N", "W", "N", "Si", "N", "N", "Si", "N", "W", "N", "Si", "N", "N", "Si", "N", "W", "N", "Si", "N", "N", "Si", "N", "W", "N", "Si", "N", "N", "Si", "N", "W", "N", "Si", "N", "N", "Si", "N", "W", "N", "Si", "N", "N", "Si", "N", "W", "N", "Si", "N", "N", "Si", "N", "W", "N", "Si", "N", "N", "Si", "N", "W", "N", "Si", "N", "N", "Si", "N", "Ir", "Ir", "Ir", "Ir", "Ir", "Ir", "Ir", "Ir", "Ir", "Ir", "Ir", "Ir", "Ir", "Ir", "Ir", "Ir", "Ir", "Ir", "Ir", "Ir", "Ir", "Ir", "Ir", "Ir", "Ir", "Ir", "Ir", "Ir", "Ir", "Ir", "Ir", "Ir", "Ir", "Ir", "Ir", "Ir", "Ir", "Ir", "Ir", "Ir", "Ir", "Ir", "Ir", "Ir", "Ir", "Ir", "Ir", "Ir", "Ir", "Ir", "Ir", "Ir", "Ir", "Ir", "Ir", "Ir", "Ir", "Ir", "Ir", "Ir", "Ir", "Ir", "Ir", "Ir", "Ir"], "positions_A": [[-11.114, -1.806, 22.416], [-11.114, -0.136, 23.686], [-11.113, -0.137, 25.412], [-9.666, -0.971, 25.92], [-11.114, -0.137, 21.148], [-11.112, -0.138, 19.421], [-9.666, -0.972, 18.934], [-8.221, -1.804, 22.418], [-8.221, -0.135, 23.687], [-8.221, -0.137, 25.413], [-6.774, -0.971, 25.921], [-8.222, -0.134, 21.147], [-8.221, -0.135, 19.421], [-6.779, -0.971, 18.927], [-9.667, 0.699, 22.418], [-9.666, 2.369, 23.687], [-9.666, 2.367, 25.413], [-8.22, 1.534, 25.921], [-9.666, 2.368, 21.148], [-9.666, 2.368, 19.422], [-8.22, 1.536, 18.925], [-11.112, 3.203, 22.418], [-11.113, 4.874, 23.686], [-11.113, 4.872, 25.412], [-9.666, 4.038, 25.921], [-11.113, 4.872, 21.147], [-11.114, 4.87, 19.421], [-9.666, 4.037, 18.934], [-6.775, 0.7, 22.415], [-6.774, 2.369, 23.686], [-6.775, 2.368, 25.412], [-5.328, 1.533, 25.921], [-6.773, 2.368, 21.142], [-6.773, 2.37, 19.414], [-5.329, 1.533, 18.908], [-8.219, 3.203, 22.417], [-8.22, 4.873, 23.687], [-8.221, 4.872, 25.413], [-6.774, 4.038, 25.921], [-8.219, 4.872, 21.15], [-8.22, 4.872, 19.424], [-6.772, 4.041, 18.926], [-9.666, 5.708, 22.418], [-9.668, 7.378, 23.687], [-9.667, 7.376, 25.413], [-8.22, 6.542, 25.921], [-9.668, 7.376, 21.149], [-9.666, 7.376, 19.424], [-8.22, 6.541, 18.939], [-3.883, 0.699, 22.415], [-3.884, 2.368, 23.685], [-3.883, 2.367, 25.412], [-2.437, 1.533, 25.92], [-3.885, 2.367, 21.142], [-3.882, 2.365, 19.413], [-2.435, 1.528, 18.926], [-5.328, 3.203, 22.415], [-5.329, 4.873, 23.686], [-5.329, 4.872, 25.413], [-3.882, 4.037, 25.92], [-5.328, 4.872, 21.147], [-5.326, 4.871, 19.421], [-3.879, 4.035, 18.924], [-6.774, 5.708, 22.418], [-6.775, 7.379, 23.687], [-6.775, 7.377, 25.413], [-5.328, 6.542, 25.92], [-6.775, 7.379, 21.15], [-6.774, 7.376, 19.425], [-5.329, 6.542, 18.934], [-3.883, 5.708, 22.418], [-3.884, 7.378, 23.686], [-3.883, 7.376, 25.412], [-2.437, 6.542, 25.92], [-3.883, 7.379, 21.148], [-3.883, 7.376, 19.422], [-2.436, 6.542, 18.935], [-5.329, 8.214, 22.417], [-5.33, 9.883, 23.686], [-5.329, 9.881, 25.412], [-3.883, 9.047, 25.92], [-5.33, 9.884, 21.142], [-5.331, 9.881, 19.414], [-3.886, 9.044, 18.926], [0.001, 0.006, 15.652], [-0.663, 2.696, 15.652], [-2.665, 0.776, 15.658], [-4.672, -1.155, 15.656], [-6.678, -3.082, 15.652], [-1.334, 5.391, 15.655], [-3.336, 3.468, 15.656], [-5.338, 1.542, 15.674], [-7.338, -0.389, 15.656], [-1.998, 8.094, 15.654], [-4.008, 6.167, 15.655], [-6.011, 4.24, 15.658], [-8.008, 2.313, 15.656], [-7.563, 3.853, 13.524], [-8.231, -3.468, 13.524], [-1.557, -0.385, 13.524], [-3.559, 7.706, 13.524], [-5.561, 5.779, 13.524], [-0.222, 4.238, 13.524], [-2.224, 2.312, 13.524], [-4.227, 0.385, 13.524], [-6.229, -1.541, 13.524], [-0.89, 6.935, 13.524], [-2.892, 5.009, 13.524], [-4.894, 3.082, 13.524], [-6.896, 1.156, 13.524], [-6.451, 2.697, 11.333], [-7.118, 5.394, 11.333], [-0.445, 8.476, 11.333], [-2.447, 6.55, 11.333], [-4.449, 4.624, 11.333], [-7.786, -1.926, 11.333], [-1.112, 1.156, 11.333], [-3.114, -0.771, 11.333], [-5.116, -2.697, 11.333], [-8.453, 0.771, 11.333], [-1.78, 3.853, 11.333], [-3.782, 1.926, 11.333], [-5.784, 0.0, 11.333], [-5.339, 1.541, 9.127], [-6.006, 4.238, 9.127], [-8.008, 2.312, 9.127], [-1.335, 5.394, 9.127], [-3.337, 3.468, 9.127], [-6.674, -3.082, 9.127], [-8.676, -5.009, 9.127], [-2.002, 8.091, 9.127], [-4.004, 6.165, 9.127], [-7.341, -0.385, 9.127], [-0.667, 2.697, 9.127], [-2.669, 0.771, 9.127], [-4.672, -1.156, 9.127], [-4.227, 0.385, 7.0], [-4.894, 3.082, 7.0], [-6.896, 1.156, 7.0], [-0.222, 4.238, 7.0], [-2.224, 2.312, 7.0], [-5.561, 5.779, 7.0], [-7.563, 3.853, 7.0], [-0.89, 6.935, 7.0], [-2.892, 5.009, 7.0], [-6.229, -1.541, 7.0], [-8.231, -3.468, 7.0], [-1.557, -0.385, 7.0], [-3.559, 7.706, 7.0]]}, "structure_after_dft": {"cell_A": [[0.0, 10.018, 0.0], [-8.676, -5.009, 0.0], [0.0, 0.0, 32.921]], "symbols": ["W", "N", "Si", "N", "N", "Si", "N", "W", "N", "Si", "N", "N", "Si", "N", "W", "N", "Si", "N", "N", "Si", "N", "W", "N", "Si", "N", "N", "Si", "N", "W", "N", "Si", "N", "N", "Si", "N", "W", "N", "Si", "N", "N", "Si", "N", "W", "N", "Si", "N", "N", "Si", "N", "W", "N", "Si", "N", "N", "Si", "N", "W", "N", "Si", "N", "N", "Si", "N", "W", "N", "Si", "N", "N", "Si", "N", "W", "N", "Si", "N", "N", "Si", "N", "W", "N", "Si", "N", "N", "Si", "N", "Ir", "Ir", "Ir", "Ir", "Ir", "Ir", "Ir", "Ir", "Ir", "Ir", "Ir", "Ir", "Ir", "Ir", "Ir", "Ir", "Ir", "Ir", "Ir", "Ir", "Ir", "Ir", "Ir", "Ir", "Ir", "Ir", "Ir", "Ir", "Ir", "Ir", "Ir", "Ir", "Ir", "Ir", "Ir", "Ir", "Ir", "Ir", "Ir", "Ir", "Ir", "Ir", "Ir", "Ir", "Ir", "Ir", "Ir", "Ir", "Ir", "Ir", "Ir", "Ir", "Ir", "Ir", "Ir", "Ir", "Ir", "Ir", "Ir", "Ir", "Ir", "Ir", "Ir", "Ir", "Ir"], "positions_A": [[-11.124, -1.818, 22.41], [-11.124, -0.148, 23.662], [-11.124, -0.148, 25.396], [-9.678, -0.982, 25.889], [-11.124, -0.148, 21.162], [-11.122, -0.147, 19.428], [-9.677, -0.982, 18.944], [-8.232, -1.817, 22.41], [-8.231, -0.147, 23.661], [-8.232, -0.148, 25.395], [-6.786, -0.982, 25.888], [-8.232, -0.146, 21.16], [-8.233, -0.145, 19.425], [-6.789, -0.979, 18.938], [-9.678, 0.688, 22.411], [-9.677, 2.357, 23.662], [-9.678, 2.357, 25.396], [-8.232, 1.522, 25.888], [-9.677, 2.357, 21.162], [-9.677, 2.358, 19.428], [-8.231, 1.527, 18.938], [-11.123, 3.192, 22.411], [-11.124, 4.862, 23.661], [-11.124, 4.861, 25.395], [-9.678, 4.027, 25.889], [-11.124, 4.86, 21.16], [-11.124, 4.859, 19.425], [-9.676, 4.027, 18.944], [-6.786, 0.688, 22.409], [-6.785, 2.357, 23.66], [-6.786, 2.357, 25.395], [-5.34, 1.522, 25.888], [-6.784, 2.357, 21.157], [-6.784, 2.36, 19.422], [-5.339, 1.523, 18.926], [-8.23, 3.192, 22.41], [-8.231, 4.862, 23.66], [-8.232, 4.861, 25.395], [-6.786, 4.026, 25.888], [-8.23, 4.86, 21.16], [-8.229, 4.862, 19.426], [-6.78, 4.029, 18.937], [-9.677, 5.696, 22.41], [-9.678, 7.365, 23.66], [-9.678, 7.366, 25.395], [-8.232, 6.531, 25.888], [-9.679, 7.365, 21.16], [-9.677, 7.365, 19.426], [-8.231, 6.532, 18.946], [-3.894, 0.687, 22.409], [-3.894, 2.356, 23.66], [-3.894, 2.357, 25.395], [-2.448, 1.522, 25.888], [-3.894, 2.356, 21.157], [-3.892, 2.356, 19.422], [-2.448, 1.518, 18.937], [-5.339, 3.192, 22.409], [-5.34, 4.861, 23.661], [-5.34, 4.861, 25.395], [-3.894, 4.026, 25.888], [-5.338, 4.861, 21.16], [-5.336, 4.863, 19.425], [-3.889, 4.025, 18.938], [-6.785, 5.697, 22.41], [-6.786, 7.366, 23.66], [-6.786, 7.366, 25.395], [-5.34, 6.531, 25.888], [-6.785, 7.368, 21.16], [-6.786, 7.368, 19.426], [-5.339, 6.532, 18.944], [-3.894, 5.696, 22.411], [-3.894, 7.366, 23.662], [-3.894, 7.366, 25.396], [-2.448, 6.531, 25.889], [-3.894, 7.367, 21.162], [-3.894, 7.366, 19.428], [-2.447, 6.532, 18.947], [-5.34, 8.202, 22.41], [-5.34, 9.871, 23.66], [-5.34, 9.87, 25.395], [-3.894, 9.036, 25.888], [-5.34, 9.872, 21.157], [-5.341, 9.871, 19.422], [-3.897, 9.034, 18.938], [-0.002, 0.002, 15.655], [-0.665, 2.698, 15.656], [-2.665, 0.777, 15.664], [-4.666, -1.157, 15.664], [-6.674, -3.085, 15.655], [-1.335, 5.392, 15.657], [-3.339, 3.473, 15.664], [-5.339, 1.541, 15.675], [-7.338, -0.392, 15.664], [-2.0, 8.092, 15.657], [-4.006, 6.166, 15.657], [-6.014, 4.239, 15.664], [-8.012, 2.307, 15.664], [-7.563, 3.853, 13.525], [-8.231, -3.468, 13.525], [-1.557, -0.385, 13.525], [-3.559, 7.706, 13.525], [-5.561, 5.779, 13.525], [-0.222, 4.238, 13.525], [-2.224, 2.312, 13.525], [-4.227, 0.385, 13.525], [-6.229, -1.541, 13.525], [-0.89, 6.935, 13.525], [-2.892, 5.009, 13.525], [-4.894, 3.082, 13.525], [-6.896, 1.156, 13.525], [-6.451, 2.697, 11.346], [-7.118, 5.394, 11.346], [-0.445, 8.476, 11.346], [-2.447, 6.55, 11.346], [-4.449, 4.624, 11.346], [-7.786, -1.926, 11.346], [-1.112, 1.156, 11.346], [-3.114, -0.771, 11.346], [-5.116, -2.697, 11.346], [-8.453, 0.771, 11.346], [-1.78, 3.853, 11.346], [-3.782, 1.926, 11.346], [-5.784, 0.0, 11.346], [-5.339, 1.541, 9.16], [-6.006, 4.238, 9.16], [-8.008, 2.312, 9.16], [-1.335, 5.394, 9.16], [-3.337, 3.468, 9.16], [-6.674, -3.082, 9.16], [-8.676, -5.009, 9.16], [-2.002, 8.091, 9.16], [-4.004, 6.165, 9.16], [-7.341, -0.385, 9.16], [-0.667, 2.697, 9.16], [-2.669, 0.771, 9.16], [-4.672, -1.156, 9.16], [-4.227, 0.385, 7.028], [-4.894, 3.082, 7.028], [-6.896, 1.156, 7.028], [-0.222, 4.238, 7.028], [-2.224, 2.312, 7.028], [-5.561, 5.779, 7.028], [-7.563, 3.853, 7.028], [-0.89, 6.935, 7.028], [-2.892, 5.009, 7.028], [-6.229, -1.541, 7.028], [-8.231, -3.468, 7.028], [-1.557, -0.385, 7.028], [-3.559, 7.706, 7.028]]}}], "run_times": ["starting structure from the learned potential PET-MAD, 2 runs (136 to 149 atoms): 80 to 96 s each on 16 vCPUs (AMD EPYC, Intel Xeon).", "r²SCAN+rVV10 relaxation in our DFT code, 2 runs (136 to 149 atoms): 288 to 442 s each on 60 vCPUs (AMD EPYC).", "r²SCAN+rVV10 single point in our DFT code, 2 runs (136 to 149 atoms): 239 to 254 s each on 60 vCPUs (AMD EPYC).", "r²SCAN+rVV10 single points on the whole and its two parts in our DFT code, 2 runs (136 to 149 atoms): 146 to 147 s each on 60 vCPUs (AMD EPYC)."]}